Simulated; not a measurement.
{"formula": "Bi", "space_group": "Cmmm", "property": "plasma frequency and Fermi velocity", "method": {"name": "r²SCAN+rVV10", "program": "The DFT code and BoltzTraP2 26.3.1", "known_error": "In our tests on 28 metals, its plasma frequencies missed the measured ones by 13% in the median and were mostly too high, most of all in the magnets Fe and FeSn, at 1.7 and 2.6 times the measured."}, "notes": ["BoltzTraP2 interpolated the bands from 5741 irreducible k-points. The sums over the Fermi surface are at 300 K, without spin–orbit coupling. The plasma frequency is Drude's, unscreened. All electrons are taken to have one mean free path λ, which isn't calculated. Correlations that make electrons heavier are left out."], "structure": {"cell": {"a": 4.571, "b": 13.702, "c": 6.522}, "sites": [["Bi", "4k", 0, 0, 0.2384], ["Bi", "8n", 0, 0.3339, 0.2596]], "relaxed_in": "r²SCAN+rVV10", "starting_structure": "a calculated one from the Open Quantum Materials Database"}, "values": {"plasma_frequency_eV": 9.47, "rms_fermi_velocity_1e5_m_per_s": 15.6, "resistivity_times_mean_free_path_1e-16_ohm_m2": 8.93, "lowest_plasma_frequency_eV": 5.85, "highest_plasma_frequency_eV": 11.05, "resistivity_times_mean_free_path_along_best_axis_1e-16_ohm_m2": 6.76, "resistivity_times_mean_free_path_along_worst_axis_1e-16_ohm_m2": 19.1}, "ground_state": {"method": "r²SCAN+rVV10", "program": "dft", "energy_above_hull_meV_per_atom": 53, "magnetic_order": "none"}, "notes_on_the_results": {"notes": ["The plasma frequency is 11.05 eV along b, 10.60 along a and 5.85 along c, with a root mean square of 9.47. On their own k-mesh, these sums have 0.48 states per eV and atom at the Fermi level.", "The resistivity times λ is 6.76 × 10⁻¹⁶ Ω m² along b, 7.36 along a and 19.1 along c, with a harmonic mean of 8.93.", "The remaining notes are on the crystal's structure and ground state.", "The crystal's relaxation began in space group C2/m with 6 atoms in the primitive cell, and ended within 0.03 Å of the higher symmetry of space group Cmmm.", "The crystal lies 53 meV per atom above another structure of this formula, a measured one (COD 9009658) in space group R-3m."]}, "run_times": {"this_property": ["r²SCAN+rVV10 single point with band energies, 11 runs (6 atoms, 216 k-points): from 5 s (bands at 102 k-points) to 33 s (bands at 1,914 k-points) on 16 vCPUs (AMD EPYC), summing to 3.3 min.", "BoltzTraP2, band interpolation and Boltzmann transport, 4 runs (6 atoms): from 11 s (6 bands, 102 irreducible k-points) to 28 s (7 bands, 2,031 irreducible k-points) on 4 vCPUs (Intel Xeon), summing to 67 s.", "BoltzTraP2, band interpolation and Boltzmann transport (6 atoms, 7 bands, 5,741 irreducible k-points): 79 s on 32 vCPUs (AMD EPYC).", "Together these used 99 vCPU-minutes."]}}